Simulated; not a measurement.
{"material": "amorphous Hf₃₉Zr₃₆La₂₅ oxide", "nominal_atomic_percent": {"Hf": 13.57, "La": 8.7, "O": 65.22, "Zr": 12.52}, "how_its_cells_were_made": "The learned potential PET-MAD-S 1.6 cooled 6 melts of about 101 atoms (starting temperature 4400 to 4500 K) at 96 to 99 K/ps, with its pressure corrected to DFT's, to 45% of their starting temperature, and then to 300 K in a few ps. VASP, in r²SCAN+rVV10 without spin, then relaxed each glass's atoms and volume at 0 K. Springs kept the hot anions from pairing. So fast a quench leaves more disorder than a real glass has, and the composition may really crystallise or unmix.", "cell": "Number 1 of 6. One cell's values scatter about the glass's.", "atoms_in_the_cell": {"Hf": 14, "La": 8, "O": 66, "Zr": 13}, "structure": {"method": "A learned potential's quench, last relaxed in r²SCAN+rVV10 by our DFT code.", "cubic_cell_side_angstrom": 11.089, "positions_angstrom": {"Hf": [[6.31, 7.32, 0.79], [2.71, 3.38, 8.14], [0.64, 5.63, 8.51], [2.52, 5.77, 5.89], [8.9, 7.22, 3.27], [5.74, 2.99, 10.31], [6.2, 8.26, 8.56], [6.41, 10.56, 10.85], [8.44, 5.0, 9.47], [3.72, 4.58, 2.15], [8.67, 4.57, 1.42], [1.33, 0.35, 10.01], [7.27, 3.68, 4.08], [0.38, 6.52, 0.9]], "La": [[0.43, 9.79, 1.85], [3.64, 0.93, 1.58], [4.14, 2.68, 4.86], [1.17, 0.54, 6.2], [0.02, 4.27, 4.22], [5.48, 6.55, 4.49], [3.27, 8.34, 10.82], [9.67, 8.51, 9.74]], "O": [[7.3, 8.79, 10.32], [10.1, 7.97, 0.96], [7.1, 0.13, 1.6], [3.1, 1.86, 6.8], [4.8, 3.52, 0.85], [10.92, 10.29, 10.65], [2.94, 1.56, 9.25], [9.71, 6.24, 5.05], [10.33, 8.58, 3.67], [2.28, 10.09, 8.65], [4.12, 7.82, 8.36], [5.72, 1.88, 8.22], [7.57, 7.57, 4.85], [0.75, 6.99, 10.0], [2.34, 10.52, 3.17], [5.41, 4.2, 3.52], [8.79, 3.18, 8.44], [1.15, 7.25, 7.18], [7.73, 5.44, 3.02], [5.2, 1.11, 10.75], [4.17, 4.45, 6.64], [0.38, 1.85, 4.5], [6.78, 9.32, 7.02], [1.72, 4.81, 1.24], [4.18, 3.93, 9.4], [2.48, 10.36, 0.26], [2.73, 5.62, 8.23], [7.99, 0.67, 10.3], [3.8, 10.39, 6.45], [4.86, 6.37, 1.81], [5.09, 8.68, 3.71], [9.82, 5.6, 7.97], [7.74, 3.42, 10.96], [3.08, 2.76, 2.82], [10.24, 10.77, 5.52], [10.24, 1.91, 10.61], [1.12, 3.84, 9.39], [6.4, 2.35, 5.32], [8.31, 1.16, 6.95], [7.85, 10.79, 4.47], [1.27, 4.29, 6.65], [9.82, 0.45, 2.32], [3.58, 7.55, 5.67], [5.22, 10.05, 9.19], [9.2, 10.32, 8.37], [7.44, 8.27, 2.27], [7.92, 6.92, 8.67], [1.77, 7.78, 1.43], [7.8, 2.78, 2.35], [5.39, 6.81, 10.11], [4.88, 0.15, 3.7], [7.79, 6.01, 0.23], [1.59, 9.32, 5.56], [0.29, 1.05, 8.29], [6.05, 6.68, 7.06], [1.09, 6.42, 4.65], [9.53, 8.3, 6.72], [10.13, 4.97, 10.82], [9.15, 3.02, 4.68], [1.61, 1.69, 0.48], [7.45, 4.7, 5.95], [6.56, 4.4, 8.74], [3.16, 5.02, 4.17], [5.25, 9.22, 0.87], [10.2, 3.18, 1.75], [10.18, 5.76, 2.38]], "Zr": [[9.61, 1.1, 4.22], [4.24, 0.48, 8.2], [3.59, 9.73, 4.44], [0.01, 7.93, 5.42], [4.79, 5.65, 8.35], [9.41, 1.21, 8.82], [8.47, 10.16, 6.49], [7.18, 2.9, 7.14], [6.55, 10.06, 3.17], [8.24, 6.57, 6.56], [0.53, 3.32, 0.27], [8.75, 1.53, 0.97], [2.7, 8.67, 7.26]]}}, "density": {"method": "The volume that VASP's r²SCAN+rVV10 gave after the learned potential's quench.", "known_error": "It was 4% from the measured density (root mean square) in 45 oxide glasses and dense films.", "g_per_cm3": 7.13}, "thermal_conductivity": {"method": "Calculated by the harmonic theory of Allen and Feldman, in r²SCAN+rVV10 without spin, by our plane-wave PAW DFT code. That relaxed the cell's atoms again at its volume, to 0.003 eV/Å, and found its force constants by perturbation theory, at 500 eV and Γ. They were interpolated to 4×4×4 wavevectors, with the long-ranged forces of the Born charges. A mode's diffusivity sums its couplings to the others by the heat flux, and we gave that sum's delta function a Gaussian's standard deviation of 1 meV, which is four spacings of the lower half of the modes. The modes have Bose–Einstein statistics, and the structure is frozen at every temperature. Anharmonicity, the long free paths of sound waves, any electrons' heat and a film's interfaces are left out.", "known_error": "It usually reads low, and it failed its check on films. For about 55 bulk oxide glasses at room temperature, it gave a median 0.8 of the measured value, and 0.65 to 1.1 for eight in ten. About a quarter of those were measured as diffusivities, which we multiplied by our own heat capacities. For 19 oxide and nitride films the median was 0.8 too, but that range was 0.5 to 1.6, and it predicted the changes between one laboratory's films no better than assuming none. In–Zn and In–Ga–Zn oxides read 0.45 to 0.75, and no oxide of Hf or Zr could be checked. Other temperatures are nearly unchecked, and the cold values can be much lower still, as Si₃N₄'s was at 100 K.", "at_300_k_w_per_m_k": 0.841, "along_x_y_and_z_at_300_k_w_per_m_k": [0.795, 0.885, 0.843], "by_temperature_w_per_m_k": {"100 K": 0.428, "150 K": 0.587, "200 K": 0.703, "250 K": 0.784, "300 K": 0.841, "400 K": 0.911, "500 K": 0.95, "600 K": 0.972}}, "dielectric_response": {"method": "Perturbation theory in r²SCAN+rVV10 by our DFT code, on a shifted 2×2×2 mesh, with the ions' part from the harmonic modes at Γ. One soft mode can dominate that part in a cell.", "known_error": "These weren't themselves checked against measurements. In 356 oxide cells both constants were a median 2% above those of a method in VASP, whose static constant erred by about 25% against measured oxides. That one was 1.6 to 1.8 times too high for five of nine films with much La or Zr, and only 0.4 to 0.6 of the four highest measured constants, those of Nb₂O₅, SrTa₂O₆, LaLuO₃ and a bismuth borate.", "electronic_dielectric_constant": 4.39, "static_dielectric_constant": 24.1, "mean_born_charges_e": {"Hf": 4.97, "La": 4.25, "O": -2.57, "Zr": 5.08}}, "run_times": ["r²SCAN+rVV10 relaxation, perturbation theory with a field and Allen–Feldman sums in our DFT code (101 atoms): 815 s on 16 vCPUs (AMD EPYC)."]}